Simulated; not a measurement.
{"formula": "Ca2PbBr6", "space_group": "C2/m", "property": "relaxed structure and formation energy", "method": {"name": "r²SCAN+rVV10", "program": "dft", "known_error": "On layered crystals in our tests, it missed measured formation enthalpies by 0.08 eV per atom and volumes by 1.9% on average. Its competing phases and elements may have used any of our builds. Put on one zero, their energies agreed within 0.13 meV per atom in nine of ten, but about one magnetic run in fifty ended in another state."}, "notes": ["A learned potential took the relaxation's first steps, and DFT finished it. No distortion of lower symmetry was looked for, except any that an order of spins or orbitals brings, so the crystal may be unstable against one.", "The values with spin–orbit coupling rest on a further run, with no atom moved. All the others leave it out. In our tests on four compounds of Pb, formation energies lay 0.12 eV per atom below measured enthalpies on average without the coupling, and 0.03 below with it.", "The hull is built from a list of measured and predicted phases of these elements, in the same method. Most of those were relaxed by a learned potential and then loosely by DFT, which in a few left the potential's cell as it was.", "Without spin–orbit coupling, which lowers free atoms of Tl, Pb, Bi and Po, the cohesive energy is too high.", "A label such as Br1 counts that element's sites, in the structure's order.", "The formation energy is relative to fcc Ca, fcc Pb and solid Br₂.", "Our list of phases has no other structure of this formula, so none was compared.", "Without spin–orbit coupling, the gap in r²SCAN+rVV10 of a halide of Tl or Pb is typically about 10% too narrow.", "With spin–orbit coupling a gap in r²SCAN+rVV10 is usually too narrow, so it needn't be nearer the real one than the gap without."], "structure": {"cell": {"a": 17.56, "b": 4.281, "c": 8.016, "beta": 96.21}, "sites": [["Ca", "4i", 0.3323, 0, 0.6618], ["Pb", "2a", 0, 0, 0], ["Br", "4i", 0.172, 0, 0.0943], ["Br", "4i", 0.1673, 0, 0.5836], ["Br", "4i", 0.4975, 0, 0.7333]], "relaxed_in": "r²SCAN+rVV10", "before_relaxation": {"source": "a calculated one from the Alexandria database", "space_group": "C2/m", "cell": {"a": 18.629, "b": 4.341, "c": 8.548, "beta": 100.96}, "sites": [["Ca", "4i", 0.3317, 0, 0.6634], ["Pb", "2a", 0, 0, 0], ["Br", "4i", 0.167, 0, 0.1044], ["Br", "4i", 0.1723, 0, 0.5695], ["Br", "4i", 0.4918, 0, 0.7445]]}}, "values": {"formation_energy_eV_per_atom": -1.871, "energy_above_hull_meV_per_atom": 13, "cohesive_energy_eV_per_atom": 3.7, "band_gap_eV": 3.8, "gap_is_direct": false, "least_direct_gap_eV": 3.86, "density_g_per_cm3": 4.25, "volume_Å3_per_atom": 33.28, "magnetic_order": "none", "formation_energy_with_spin_orbit_eV_per_atom": -1.837, "band_gap_with_spin_orbit_eV": 3.19, "least_direct_gap_with_spin_orbit_eV": 3.23, "dimensions_of_bonding": 2, "is_polar": false, "nearest_neighbours_Å": {"Ca–Br": 2.89, "Pb–Br": 3.02}, "neighbours": {"Ca": "6 Br (1 at 2.89, 1 at 2.90 and 4 at 2.91 Å) [CaBr₆ octahedron, angles 85 to 95°]", "Pb": "6 Br (4 at 3.02 and 2 at 3.03 Å) [PbBr₆ octahedron, angles 83 to 97°]", "Br1": "2 Ca at 2.91 Å and 1 Pb at 3.03 Å", "Br2": "3 Ca (1 at 2.90 and 2 at 2.91 Å)", "Br3": "1 Ca at 2.89 Å and 2 Pb at 3.02 Å"}, "lowest_mixture_of_other_formulas": [{"formula": "CaBr2", "space_group": "R-3m", "share_of_atoms": 0.667, "formation_energy_eV_per_atom": -2.298, "structure_is_from": "Alexandria"}, {"formula": "PbBr2", "space_group": "Pnma", "share_of_atoms": 0.333, "formation_energy_eV_per_atom": -1.055, "structure_is_from": "the Materials Project"}], "energy_above_that_mixture_meV_per_atom": 13}, "notes_on_the_results": {"notes": ["Through its 6 Br, Ca shares edges with 4 Ca and 2 Pb. Through its 6 Br, Pb shares edges with 4 Ca and 2 Pb.", "The strongest bonds, judged by their lengths, form layers, and the shortest contact between those is Br–Br at 3.75 Å.", "The CaBr₂ in the mixture lies 7 meV per atom below a measured form, which is in space group Pnnm (COD 4031227).", "No moments survive from a start with parallel spins.", "The band gap is indirect, from a point near k = (0.94, 0.15, −0.51) to the zone-boundary point k = (0, 0, 0.5). The least direct gap lies at the zone-boundary point k = (0, 0, 0.5). Here k is in the reciprocal axes of the conventional cell."]}, "run_times": {"relaxation_and_ground_state": ["The learned potential PET-MAD, first guess at the structure, which DFT may not use (9 atoms): 16 s on 4 vCPUs (Intel Xeon).", "r²SCAN+rVV10 single point, 2 runs (9 atoms): 6 s (25 k-points) and 13 s (36 k-points, spin-polarised) on 4 vCPUs.", "r²SCAN+rVV10 relaxation, 2 runs (9 atoms): 9 s (36 k-points, 6 steps) and 9 s (150 k-points, 2 steps) on 16 vCPUs (AMD EPYC).", "r²SCAN+rVV10 single point with band energies (9 atoms, 36 k-points, bands at 86 k-points): 7 s on 16 vCPUs (AMD EPYC).", "r²SCAN+rVV10 single point with band energies, 2 runs (9 atoms, 36 k-points): 16 s (bands at 39 k-points) and 17 s (bands at 26 k-points) on 4 vCPUs (Intel Xeon).", "r²SCAN+rVV10+SOC single point with band energies, 2 runs (9 atoms, 25 k-points): 10 s (bands at 12 k-points) and 10 s (with a search for the band edges over many further k-points) on 16 vCPUs (AMD EPYC).", "Together these used 17 vCPU-minutes."]}}